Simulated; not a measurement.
{"formula": "AuSn2Sb", "space_group": "R3m", "property": "electric field gradients and quadrupole couplings", "method": {"name": "r²SCAN+rVV10", "program": "dft", "known_error": "These runs use's own PAW data, which differ from the ground state's."}, "notes": ["The gradients are for atoms at rest. Vzz is the tensor's principal value of largest size. A coupling is the size of eQVzz/h, for the isotope's tabulated quadrupole moment Q (Stone, IAEA, INDC(NDS)-0833, 2021). A site's number counts its element's sites in the structure's order.", "Spin–orbit coupling is left out, which can move the gradients at and beside Au, Sn and Sb. In our tests it moved some heavy elements' by next to nothing, and Bi's in Bi₂Se₃ by over half."], "caution": "Some of these results are doubtful; see the notes after them.", "structure": {"cell": {"a": 4.169, "c": 20.653}, "sites": [["Au", "3a", 0, 0, 0], ["Sn", "3a", 0, 0, 0.4039], ["Sn", "3a", 0, 0, 0.5907], ["Sb", "3a", 0, 0, 0.8339]], "relaxed_in": "r²SCAN+rVV10", "starting_structure": "a calculated one from the Alexandria database"}, "values": {"sites": {"Au": {"Vzz_1e21_V_per_m2": 2.9, "asymmetry": 0.0, "Vzz_axis": "along c", "isotope": "197Au", "quadrupole_coupling_size_MHz": 38.4, "highest_NQR_line_MHz": 19.2}, "Sn1": {"Vzz_1e21_V_per_m2": 3.41, "asymmetry": 0.0}, "Sn2": {"Vzz_1e21_V_per_m2": 0.8, "asymmetry": 0.0}, "Sb": {"Vzz_1e21_V_per_m2": 12.7, "asymmetry": 0.0, "isotope": "121Sb", "quadrupole_coupling_size_MHz": 166, "highest_NQR_line_MHz": 49.9}}}, "ground_state": {"method": "r²SCAN+rVV10", "program": "dft", "energy_above_hull_meV_per_atom": 99, "magnetic_order": "none"}, "notes_on_the_results": {"notes": ["By Löwdin's projections in the DFT code, Au's d orbitals hold 9.63 electrons, and dxy + dx²−y² − (dxz + dyz)/2 − dz² is −0.02, with z along the axis of Vzz. These counts move charge from anions to cations, so they compare only between sites with like neighbours, and to about 0.03 electron. A positive imbalance makes Vzz more positive, but uneven p orbitals, which aren't counted, often outweigh it.", "The gradient at Au is less sure than the known error says. Those of linear gold(I) were 11 to 38% too small, and those of square-planar gold(III) up to 1.9 mm/s off, most of all where the measured one is near zero.", "At Sn1, Sn2 and Sb, a coarser mesh of k-points may change the gradient by up to a quarter, or by 0.04 × 10²¹ V/m² where it is small.", "The remaining notes are on the crystal's structure and ground state.", "Another structure of this formula, one from Alexandria in space group R-3m, lies 59 meV per atom below the crystal."]}, "run_times": {"this_property": ["r²SCAN+rVV10 single point with electric field gradients (4 atoms, 10,976 k-points): 3.9 min on 4 vCPUs (Intel Xeon).", "r²SCAN+rVV10 single point with electric field gradients on a coarser k-mesh as a check (4 atoms, 4,000 k-points): 1.7 min on 4 vCPUs (Intel Xeon).", "r²SCAN+rVV10 single point (4 atoms, 2,048 k-points): 32 s on 4 vCPUs (Intel Xeon).", "Together these used 24 vCPU-minutes."]}}